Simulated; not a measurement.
{"formula": "Sc2TeO6", "space_group": "P4_2/mnm", "property": "refractive index and optical absorption", "method": {"name": "r²SCAN by independent particles, moved to HSE06's gap, without excitons, local fields, phonons or spin–orbit coupling", "program": "dft", "known_error": "In our tests on 54 crystals with direct gaps over 1.2 eV, it missed the refractive index measured below the gap by 3% on average, while Abbe numbers were about a quarter too high, and absorption near the edge was often only half the measured."}, "notes": ["If p, d or f levels of Te form a band edge, spin–orbit coupling mixes them, which can brighten a weak or forbidden transition, though not one that parity forbids, and can shrink the spread between polarisations.", "The remaining notes are on the crystal's structure and ground state.", "The gap in r²SCAN is typically 20 to 30% too narrow, by our tests."], "structure": {"cell": {"a": 4.739, "c": 9.46}, "sites": [["Sc", "4e", 0, 0, 0.3351], ["Te", "2a", 0, 0, 0], ["O", "4f", 0.2889, 0.2889, 0], ["O", "8j", 0.3117, 0.3117, 0.3463]], "relaxed_in": "r²SCAN", "starting_structure": "a calculated one from the Alexandria database"}, "values": {"refractive_index_at_long_wavelengths": 1.95, "electronic_permittivity": 3.79, "refractive_index_at_589_nm": 1.98, "refractive_index_at_589_nm_by_polarisation": {"across c": 1.95, "along c": 2.05}, "birefringence_at_long_wavelengths": 0.099, "birefringence_at_589_nm": 0.103, "abbe_number": 41, "onset_of_direct_absorption_at_1_per_μm_eV": 4.95, "onset_above_band_gap_eV": 0.6, "onset_of_direct_absorption_at_10_per_μm_eV": 5.79, "direct_absorption_at_589_nm_per_μm": 0, "efficiency_of_an_ideal_solar_cell_0.5_μm_thick_by_direct_absorption_percent": 0.0}, "ground_state": {"method": "r²SCAN", "program": "dft", "energy_above_hull_meV_per_atom": 11, "magnetic_order": "none"}, "notes_on_the_results": {"notes": ["Every transition is moved up by 1.25 eV, which makes the least direct gap 4.35 eV, as in HSE06. That is also its band gap.", "The transition across r²SCAN's least direct gap, at Γ, is forbidden or nearly so: its Kane energy 2|p|²/m is under 0.01 eV. The first transition at that point whose mean Kane energy is 1 eV or more lies 1.41 eV higher.", "Direct absorption that is under 1 per μm, but can still matter in a thick piece, begins at the least direct gap of 4.35 eV.", "Some polarisation reaches 1 per μm at 4.94 eV, and at 5.22 eV all of them do, a spread of 0.29 eV. By axis, it is first reached at 4.94 eV across c and 5.22 eV along c.", "Up to 11 eV, the mean ε₂, smoothed by 0.1 eV, has peaks of 1.5 at 6.1 eV, 5.1 at 7.6 eV and 6.3 at 10.3 eV.", "The onsets share the error of HSE06's gap. In our tests on crystals other than halides to which it gave 4 to 6 eV, HSE06 missed 14 measured band gaps by 0.4 eV on average, nearly always too narrow, and 28 edges of absorption by as much, either way.", "The remaining notes are on the crystal's structure and ground state.", "The crystal lies 11 meV per atom above another structure of this formula, one from the Materials Project in space group P321."]}, "run_times": {"this_property": ["HSE06 single point with band energies (18 atoms, 32 k-points, bands at 1 k-point): 12 s on 16 vCPUs (AMD EPYC).", "r²SCAN single point with independent-particle optics (18 atoms, 72 k-points, 143 bands, k·p interpolation between the k-points): 54 s on 4 vCPUs (AMD EPYC).", "r²SCAN single point with independent-particle optics (18 atoms, 72 k-points, 1 k-point for the optics, 48 empty bands): 16 s on 4 vCPUs (AMD EPYC).", "Together these used 7.9 vCPU-minutes."]}}